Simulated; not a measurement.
{"formula": "SrSc2F8", "space_group": "C2/m", "property": "infrared spectrum", "method": {"name": "r²SCAN, from the harmonic vibrations at Γ and the Born charges", "program": "dft", "known_error": "In our tests of r²SCAN on 200 measured infrared and Raman lines of 41 crystals, half of the frequencies were within 1.6% and nine in ten within 7%, soft ones worst, but no intensity was compared with a measurement."}, "notes": ["By symmetry, the optical modes are 7Ag + 8Bg, seen in Raman spectra alone; and 6Au + 9Bu, seen in infrared spectra alone.", "Only a few kinds of bond are examined in naming a mode's motion, so it may also stretch others.", "The lines are at their harmonic, transverse frequencies. Stability away from Γ wasn't calculated. Intensities are areas, averaged over directions and for a mole of the formula as it's written. A relative one has the largest as 100, and is null where symmetry forbids the line. Brackets give the direction of the field that is absorbed. Only the main shares of the kinetic energy are given.", "The remaining notes are on the crystal's structure and ground state.", "The gap of a halide in r²SCAN is typically 25 to 35% too narrow, by our tests."], "values": {"infrared_active_lines": 15, "strongest_line_cm-1": 315, "its_intensity_km_per_mol": 1047, "total_intensity_km_per_mol": 4185, "highest_polar_longitudinal_frequency_cm-1": 574, "lines": [{"frequency_cm-1": 92, "symmetry": "Bu (⊥ b)", "relative_intensity": 10, "raman_active": false, "kinetic_energy": "Sr 73%, F 19%"}, {"frequency_cm-1": 104, "symmetry": "Bg", "relative_intensity": null, "raman_active": true, "kinetic_energy": "F 98%"}, {"frequency_cm-1": 137, "symmetry": "Bu (⊥ b)", "relative_intensity": 22, "raman_active": false, "kinetic_energy": "Sr 61%, F 36%"}, {"frequency_cm-1": 166, "symmetry": "Au (∥ b)", "relative_intensity": 23, "raman_active": false, "kinetic_energy": "Sr 69%, F 28%"}, {"frequency_cm-1": 173, "symmetry": "Bg", "relative_intensity": null, "raman_active": true, "kinetic_energy": "Sc 82%, F 18%"}, {"frequency_cm-1": 182, "symmetry": "Bu (⊥ b)", "relative_intensity": 6, "raman_active": false, "kinetic_energy": "F 71%, Sc 19%"}, {"frequency_cm-1": 206, "symmetry": "Ag", "relative_intensity": null, "raman_active": true, "kinetic_energy": "F 99%"}, {"frequency_cm-1": 213, "symmetry": "Au (∥ b)", "relative_intensity": 3, "raman_active": false, "kinetic_energy": "F 99%"}, {"frequency_cm-1": 217, "symmetry": "Bu (⊥ b)", "relative_intensity": 21, "raman_active": false, "kinetic_energy": "F 86%"}, {"frequency_cm-1": 223, "symmetry": "Bg", "relative_intensity": null, "raman_active": true, "kinetic_energy": "F 99%", "motion": "stretches Sc–F"}, {"frequency_cm-1": 251, "symmetry": "Bg", "relative_intensity": null, "raman_active": true, "kinetic_energy": "F 76%, Sc 24%"}, {"frequency_cm-1": 261, "symmetry": "Ag", "relative_intensity": null, "raman_active": true, "kinetic_energy": "F 87%"}, {"frequency_cm-1": 266, "symmetry": "Bu (⊥ b)", "relative_intensity": 20, "raman_active": false, "kinetic_energy": "F 92%"}, {"frequency_cm-1": 296, "symmetry": "Au (∥ b)", "relative_intensity": 4, "raman_active": false, "kinetic_energy": "F 90%"}, {"frequency_cm-1": 299, "symmetry": "Bu (⊥ b)", "relative_intensity": 79, "raman_active": false, "kinetic_energy": "F 56%, Sc 44%", "motion": "stretches Sc–F"}, {"frequency_cm-1": 315, "symmetry": "Au (∥ b)", "relative_intensity": 100, "raman_active": false, "kinetic_energy": "Sc 56%, F 43%", "motion": "stretches Sc–F"}, {"frequency_cm-1": 321, "symmetry": "Ag", "relative_intensity": null, "raman_active": true, "kinetic_energy": "Sc 53%, F 47%", "motion": "stretches Sc–F"}, {"frequency_cm-1": 322, "symmetry": "Bu (⊥ b)", "relative_intensity": 57, "raman_active": false, "kinetic_energy": "F 56%, Sc 43%", "motion": "stretches Sc–F"}, {"frequency_cm-1": 349, "symmetry": "Bg", "relative_intensity": null, "raman_active": true, "kinetic_energy": "F 81%, Sc 19%", "motion": "stretches Sc–F"}, {"frequency_cm-1": 356, "symmetry": "Ag", "relative_intensity": null, "raman_active": true, "kinetic_energy": "F 86%"}, {"frequency_cm-1": 357, "symmetry": "Bg", "relative_intensity": null, "raman_active": true, "kinetic_energy": "Sc 60%, F 40%"}, {"frequency_cm-1": 369, "symmetry": "Bg", "relative_intensity": null, "raman_active": true, "kinetic_energy": "F 98%"}, {"frequency_cm-1": 369, "symmetry": "Bu (⊥ b)", "relative_intensity": 19, "raman_active": false, "kinetic_energy": "F 97%", "motion": "stretches Sc–F"}, {"frequency_cm-1": 371, "symmetry": "Au (∥ b)", "relative_intensity": 0, "raman_active": false, "kinetic_energy": "F 96%"}, {"frequency_cm-1": 409, "symmetry": "Ag", "relative_intensity": null, "raman_active": true, "kinetic_energy": "F 93%"}, {"frequency_cm-1": 415, "symmetry": "Bg", "relative_intensity": null, "raman_active": true, "kinetic_energy": "F 90%", "motion": "stretches Sc–F"}, {"frequency_cm-1": 415, "symmetry": "Bu (⊥ b)", "relative_intensity": 31, "raman_active": false, "kinetic_energy": "F 94%", "motion": "stretches Sc–F"}, {"frequency_cm-1": 450, "symmetry": "Ag", "relative_intensity": null, "raman_active": true, "kinetic_energy": "F 87%", "motion": "stretches Sc–F"}, {"frequency_cm-1": 474, "symmetry": "Ag", "relative_intensity": null, "raman_active": true, "kinetic_energy": "F 100%"}, {"frequency_cm-1": 494, "symmetry": "Au (∥ b)", "relative_intensity": 4, "raman_active": false, "kinetic_energy": "F 97%", "motion": "stretches Sc–F"}]}, "structure": {"cell": {"a": 6.547, "b": 9.784, "c": 4.026, "beta": 100.07}, "sites": [["Sr", "2a", 0, 0, 0], ["Sc", "4h", 0, 0.3237, 0.5], ["F", "4g", 0, 0.2593, 0], ["F", "4i", 0.3928, 0, 0.2216], ["F", "8j", 0.1894, 0.1388, 0.5674]], "relaxed_in": "r²SCAN", "starting_structure": "a calculated one from the Alexandria database"}, "ground_state": {"method": "r²SCAN", "program": "dft", "energy_above_hull_meV_per_atom": 13, "magnetic_order": "none"}, "notes_on_the_results": {"notes": ["The Born charges, as means over directions and each element's atoms, are 2.58 for Sr, 3.73 for Sc and −1.26 for F. A line's dipole needn't follow from the mean Born charges, since their principal values run from −2.04 to −0.74 for F."]}, "run_times": {"this_property": ["r²SCAN DFPT Γ-point phonons, permittivity and Born charges with their ground state (11 atoms, 80 k-points, further k-points of its own for the field's response): 18 s on 16 vCPUs (AMD EPYC)."]}}